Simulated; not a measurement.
{"formula": "CaGaTaO5", "space_group": "C2/c", "property": "band gap under pressure", "method": {"name": "r²SCAN, from cells of slightly less and more volume with the shape and atoms relaxed, at 0 K", "program": "dft", "known_error": "In our tests of r²SCAN on nine mostly stiff crystals without moments, the gap's dE/d ln V was on average 1.0 eV from the measured one and its dE/dP 7 meV per GPa, though a soft crystal's error per GPa can be many times that."}, "notes": ["The slopes leave out spin–orbit coupling, which can change them.", "The remaining notes are on the crystal's structure and ground state.", "In a wide-gap oxide of Ti, V, Nb, Ta, Mo or W, the gap in r²SCAN is typically 0 to 15% below the measured edge of absorption, by our tests."], "caution": "Some of these results are doubtful; see the notes after them.", "values": {"gap_slope_with_pressure_meV_per_GPa": 15.5, "gap_slope_with_log_volume_eV": -1.58, "least_direct_gap_slope_with_log_volume_eV": -1.44, "hydrostatic_bulk_modulus_GPa": 102}, "structure": {"cell": {"a": 6.757, "b": 9.067, "c": 7.418, "beta": 114.16}, "sites": [["Ca", "4e", 0, 0.3301, 0.25], ["Ga", "4e", 0, 0.6839, 0.25], ["Ta", "4a", 0, 0, 0], ["O", "4e", 0, 0.0715, 0.25], ["O", "8f", 0.1056, 0.2021, 0.6054], ["O", "8f", 0.1934, 0.4467, 0.9189]], "relaxed_in": "r²SCAN", "starting_structure": "a calculated one from the Alexandria database"}, "ground_state": {"method": "r²SCAN", "program": "dft", "energy_above_hull_meV_per_atom": 6, "band_gap_eV": 4.22, "band_gap_with_spin_orbit_eV": 4.18, "magnetic_order": "none"}, "notes_on_the_results": {"notes": ["With 2% less and more volume (steps of 0.02 in ln V), and the shape and atoms relaxed, the pressure changes by +2.15 and −1.94 GPa, which is a bulk modulus of 102 GPa. Each 1% of volume changes a by 0.68%, b by 0.14% and c by 0.39%, and the angles too.", "The r²SCAN gap changes by +34 meV when squeezed and by −29 meV when stretched, so dE/d ln V is −1.58 eV and dE/dP is 15.5 meV per GPa.", "The least direct gap changes by +33 meV when squeezed and by −25 meV when stretched, so its dE/d ln V is −1.44 eV and its dE/dP is 14.1 meV per GPa.", "Its elastic constants didn't settle whether the structure is mechanically stable, and these results are for it with its symmetry kept."]}, "run_times": {"this_property": ["r²SCAN relaxation in a fixed cell, 9 runs (16 atoms, 192 k-points): from 15 s (2 steps) to 27 s (5 steps) on 16 vCPUs (AMD EPYC), summing to 3.2 min.", "r²SCAN single point with band energies, 3 runs (16 atoms, bands at 60 k-points): from 7 s (48 k-points) to 10 s (45 k-points) on 16 vCPUs (AMD EPYC), summing to 27 s.", "Together these used 59 vCPU-minutes."]}}